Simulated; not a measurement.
{"formula": "Fe3(HPO4)4·4H2O", "space_group": "P2_1/c", "property": "magnetic ground state among collinear orders", "method": {"name": "r²SCAN+U (U = 2.5 eV on Fe)", "program": "dft", "known_error": "On oxides and halides with a U in our tests, it told rightly whether a magnet has a net moment or is an antiferromagnet in 158 of 184, missed measured ordered moments by 0.3 μB on average, and gave an order to 10 of 11 that really have none. Its competing phases and elements may have used any of our builds. Put on one zero, their energies agreed within 0.13 meV per atom in nine of ten, but about one magnetic run in fifty ended in another state."}, "notes": ["The moments are spins alone, and a site's is that within a sphere whose radius is about 0.4 of its atom's shortest bond.", "A label such as Fe1 counts that element's sites, in the structure's order.", "In our tests on oxides, the gap in r²SCAN with a U missed measured ones by 0.5 eV on average, and was about as often too wide as too narrow."], "caution": "Some of these results are doubtful; see the notes after them.", "values": {"magnetic_order": "antiferromagnetic", "kind_of_order_is_decided_in_this_method": true, "net_moment_μB_per_formula_unit": 0.0, "site_moments_μB": {"Fe1": [3.5, -3.5], "Fe2": [4.03, -4.03], "O2": [0.06, -0.06], "O3": [0.06, -0.06], "O4": [0.08, -0.08], "O6": [0.06, -0.06], "O8": [0.03, -0.03], "O10": [0.06, -0.06]}, "list_of_orders": [{"order": "the ground state's order (spins opposed in none of the Fe1–Fe2 pairs at 4.84 Å, all of the Fe1–Fe1 pairs at 5.12 Å and none of the Fe1–Fe2 pairs at 5.21 Å)", "energy_meV_per_magnetic_atom": -5.2}, {"order": "spins opposed in none of the Fe1–Fe2 pairs at 4.84 Å, all of the Fe1–Fe1 pairs at 5.12 Å and all of the Fe1–Fe2 pairs at 5.21 Å", "energy_meV_per_magnetic_atom": -4.0}, {"order": "spins opposed in all of the Fe1–Fe2 pairs at 4.84 Å, none of the Fe1–Fe1 pairs at 5.12 Å and none of the Fe1–Fe2 pairs at 5.21 Å", "energy_meV_per_magnetic_atom": -3.1}, {"order": "parallel spins", "energy_meV_per_magnetic_atom": 0}]}, "structure": {"cell": {"a": 5.122, "b": 16.539, "c": 9.946, "beta": 119.31}, "sites": [["Fe", "2a", 0, 0, 0], ["Fe", "4e", 0.108, 0.1989, 0.381], ["H", "4e", -0.0131, 0.6161, 0.6712], ["H", "4e", 0.3131, 0.4656, 0.0285], ["H", "4e", 0.13, 0.0482, 0.76], ["H", "4e", 0.4203, 0.5835, 0.4384], ["H", "4e", 0.3198, 0.2042, 0.6915], ["H", "4e", 0.4252, 0.7081, 0.8504], ["P", "4e", 0.2647, 0.6923, 0.5044], ["P", "4e", 0.4656, 0.5745, 0.1841], ["O", "4e", -0.0088, 0.5583, 0.6917], ["O", "4e", 0.0672, 0.7002, 0.5779], ["O", "4e", 0.1273, 0.73, 0.3438], ["O", "4e", 0.212, 0.6356, 0.1236], ["O", "4e", 0.2926, 0.5971, 0.4881], ["O", "4e", 0.3089, 0.0957, 0.3694], ["O", "4e", 0.328, 0.0118, 0.6231], ["O", "4e", 0.375, 0.1857, 0.6154], ["O", "4e", 0.3851, 0.066, 0.1401], ["O", "4e", 0.4223, 0.2256, 0.8909]], "relaxed_in": "r²SCAN+U (U = 2.5 eV on Fe)", "starting_structure": "a measured one from the Crystallography Open Database"}, "ground_state": {"method": "r²SCAN+U", "program": "dft", "energy_above_hull_meV_per_atom": 5}, "notes_on_the_results": {"notes": ["By their coarse meshes of k-points, the list's energies can be several meV off.", "Spins are parallel out to 4.84 Å, and opposed in all of the Fe1–Fe1 pairs at 5.12 Å and in all of the Fe2–Fe2 pairs at 5.12 Å. The spins form alternating (100) layers, 4.5 Å apart.", "This is the lowest state found from 18 collinear starts. The list's distances and energies, per Fe, are from rougher runs with fewer k-points, on the structure relaxed from parallel spins. With the full k-points, and relaxed only where that promised a gain, this state lies 5.2 meV per Fe below parallel spins. Relaxing this order promised next to no gain, so its structure is the one to which the parallel start relaxed. The list leaves out further states, from −3.0 up.", "The electrons with a U may settle in several states, and this is the lowest that a search found in this cell."]}}